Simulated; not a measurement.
{"title": "On LaF₃(0001), Al(CH₃)₃ hands one CH₃ to one La atom that has 1 already, and leaves with one of the surface's halogen atoms", "sort": "barrier of a ligand exchange", "process": "A model of a step in thermal atomic layer etching. Materials and reagents are varied systematically, so this pair needn't be a known or workable etch.", "equation": "F* + Al(CH₃)₃ → CH₃* + AlF(CH₃)₂", "notation": "A star marks what is bound to the surface. Each gas is the one written molecule, though some would condense or form dimers, as those of Al and Ga do strongly.", "surface": "LaF₃(0001). The reacting atom is one of the top La atoms, chosen for its low coordination. Before any exchange it has 9 F as neighbours, of which no F is terminal. Only paths that hand the ligand to that atom were searched. It already carries 1 CH₃ in place of as many of the surface's F, in the lowest form that a search with the potential and DFT's relaxations found.", "series": [{"series": "On fluorides and fluorinated surfaces, Al(CH₃)₃ hands one CH₃ to a metal atom that has 1 already, and leaves with one of the surface's halogen atoms", "what_changes": "the surface", "here": "LaF₃(0001)"}, {"series": "On LaF₃(0001), Al(CH₃)₃ hands one CH₃ after another to one La atom", "what_changes": "the number that the atom has already", "here": 1}], "method": {"slab": "The slab was cut from the crystal, at r²SCAN+rVV10's lattice, as a stoichiometric and nonpolar one whose ending the learned potential PET-MAD chose. Both its sides were relaxed in r²SCAN+rVV10 before its lowest atoms were held. For this record DFT relaxed all but the 24 held atoms of the slab's 111 (La₂₇CH₃F₈₀), in a periodic cell of 12.39 by 12.39 Å at 60° (1.33 nm²) that is 27.5 Å high.", "dft": "Plane-wave PAW DFT, with a cutoff of 570 eV (around which the plane waves fade out), the Γ point alone, Gaussian smearing of 0.02 eV and a dipole correction. Each gas is one molecule in a box, at the same cutoff. Structures were converged on r²SCAN+rVV10's own forces, to 0.03 eV/Å unless a doubt says otherwise, by our optimiser, in which a learned potential only chooses the next point. Each energy is then a single point with a search for lower electronic states, magnetic ones included. The values in HSE06-D3(BJ), rev-vdW-DF2, RPBE and ωB97M-V are such single points on r²SCAN+rVV10's structures, and not those methods' own minima or saddles. RPBE has no dispersion term, so can put a state that dispersion binds, as it does a large adsorbed molecule, far too high.", "search": "Paths were searched with the potential PET-MAD (PET-MAD-S 1.6, learned from r²SCAN without spin), with D3(BJ) added. From 48 choices of reacting atoms it relaxed 198 poses with the bonds half made, tried to climb from 30 of them to saddles, and drove the bonds from 20 other starts, and found 27 paths, repeats included. The choices were of these sorts: Al goes to a bridging F of the same La atom; Al goes to a bridging F that isn't bonded to that La atom. 6 of the lowest paths were then tried in DFT. The record gives one that runs downhill from the gas if there is one, and otherwise the lowest, preferring those without side reactions. Each saddle has a negative curvature in DFT, and was followed down on both sides. A lower path, or another reaction altogether, may exist. Any barrier between the gas and the path's start wasn't searched for in DFT. Where a path's products lie above its saddle, it was ranked mostly by their energy in the potential. The potential also searched for deeper bound states, from about 30 starts in which the ligand had already passed. In r²SCAN+rVV10, none had a rise to the products over 0.1 eV above the path's largest.", "zero_point_terms": "They are harmonic, from the vibrations of 17 atoms at and around the reacting bonds, with all the others held.", "warnings": "The optimiser's points go through the program's interface for dynamics, which can warn of a trajectory's energy whenever the search jumps to an unrelated structure. A real change of electronic state at a given structure shows against its single point, and is then listed as a doubt."}, "known_errors": ["This sort missed our check against the temperatures at which chlorosilanes begin to exchange Cl for F on fluoride powders, which tests only an order. Over 14 cases, the path's highest point over the free reagent in r²SCAN+rVV10 put 16 of 22 like pairs (73%) in the measured order, where the mark was 75% and chance gives 50%. No other reagent or sort of surface was tested. Si(CH₃)₄, which doesn't react, lay above SiCl₄ on 5 of the 5 fluorides that have both values, where the mark was 5 of 6. No single step's measured barrier was found.", "A search with twice the effort and another seed led DFT to a highest saddle or a product over 0.1 eV lower in 8 of 28 repeated cases (by up to 1.19 eV), and to another sort of outcome in 3. On bare oxides alone, it found a lower one in 4 of 7. A finer k-mesh changed 14 cases' energies by 0.003 eV on average (0.4% of their mean size), and by at most 0.01.", "Molecules and crystals passed our check of the changes between like cases, against measured or tabulated enthalpies, which include the vibrations that these energies lack. r²SCAN+rVV10's mean errors, with their shares of the enthalpies' mean size, were 0.17 eV (5%) for 19 sublimations of halides, 0.10 eV (9%) for 13 gaseous dimers and adducts, 0.31 eV (33%) for 9 gas reactions that each exchange two to four F for Cl (half of it from InF₃ alone) and 0.33 eV (35%) for 4 reactions that form gaseous acetylacetonates. In the first two groups its values mostly lie above the enthalpies. On r²SCAN+rVV10's structures the four shares were 4, 8, 50 and 52% in HSE06-D3(BJ); 11, 10, 39 and 46% in rev-vdW-DF2; 43, 42, 41 and 53% in RPBE; 4, 5, 35 and 24% in ωB97M-V.", "Energies are electronic ones, extrapolated to no smearing, with no zero-point, thermal or entropy terms and no spin–orbit coupling. They hold for this slab and coverage, and the slab's size wasn't varied for this case."], "reacting_bonds": {"site_and_mechanism": "Al goes to a bridging F that isn't bonded to that La atom", "bonds_to_form": ["C121–La27", "Al112–F97"], "bonds_to_break": ["Al112–C121"], "bonds_free_to_break_or_stay": ["F97–La5", "F97–La22"]}, "outcome": "One saddle was found on the path. The step's largest rise is from the adsorbed complex to the products apart.", "values": [{"quantity": "barrier", "definition": "The energy of the saddle less that of the adsorbed complex. The path itself starts 0.10 eV above the latter, and no barrier between those two was calculated.", "eV": {"r²SCAN+rVV10": 1.67, "HSE06-D3(BJ)": 1.69, "rev-vdW-DF2": 1.59, "RPBE": 1.56, "ωB97M-V": 1.69}, "agreement": "The slab's 4 methods with dispersion span 0.10 eV, or 6% of r²SCAN+rVV10's value.", "zero_point_term_to_add_eV": {"r²SCAN+rVV10": -0.02}}, {"quantity": "saddle's energy from the gas", "definition": "The energy of the saddle less that of the reactants apart. It's negative where the saddle lies below the gas's level.", "eV": {"r²SCAN+rVV10": 0.13, "HSE06-D3(BJ)": 0.11, "rev-vdW-DF2": 0.38, "RPBE": 1.45, "ωB97M-V": 0.17}, "agreement": "The slab's 4 methods with dispersion agree on the sign, and span 0.27 eV, at least twice the size of r²SCAN+rVV10's value. RPBE, without dispersion, has the same sign as r²SCAN+rVV10.", "zero_point_term_to_add_eV": {"r²SCAN+rVV10": 0.06}}, {"quantity": "reverse barrier", "definition": "The energy of the saddle less that of the path's end.", "eV": {"r²SCAN+rVV10": 0.39, "HSE06-D3(BJ)": 0.41, "rev-vdW-DF2": 0.35, "RPBE": 0.42, "ωB97M-V": 0.34}, "agreement": "The slab's 4 methods with dispersion span 0.07 eV, or 18% of r²SCAN+rVV10's value.", "zero_point_term_to_add_eV": {"r²SCAN+rVV10": 0.0}}, {"quantity": "largest rise", "definition": "Each method's own largest rise from one state to a later one, between the reactants and the products, among the states that it calculated. In r²SCAN+rVV10 it's from the adsorbed complex to the products apart.", "eV": {"r²SCAN+rVV10": 2.37, "HSE06-D3(BJ)": 2.38, "rev-vdW-DF2": 2.01, "RPBE": 1.56, "ωB97M-V": 2.33}, "agreement": "The slab's 4 methods with dispersion span 0.37 eV, or 16% of r²SCAN+rVV10's value.", "zero_point_term_to_add_eV": {"r²SCAN+rVV10": -0.09}}, {"quantity": "adsorption energy", "definition": "The energy of the adsorbed complex less that of the reactants apart. It's negative where the gas binds. That state is a chemically bound adduct, with Al112–F98 formed. Only places near the reacting sites were searched.", "eV": {"r²SCAN+rVV10": -1.54, "HSE06-D3(BJ)": -1.57, "rev-vdW-DF2": -1.21, "RPBE": -0.11, "ωB97M-V": -1.53}, "agreement": "The slab's 4 methods with dispersion agree on the sign, and span 0.36 eV, or 23% of r²SCAN+rVV10's value. RPBE, without dispersion, has the same sign as r²SCAN+rVV10.", "zero_point_term_to_add_eV": {"r²SCAN+rVV10": 0.08}}, {"quantity": "reaction energy", "definition": "The energy of the products apart less that of the reactants apart. It's negative where the step releases energy. The surface after was relaxed from this path's end, and may not be in its lowest form.", "eV": {"r²SCAN+rVV10": 0.83, "HSE06-D3(BJ)": 0.8, "rev-vdW-DF2": 0.8, "RPBE": 0.96, "ωB97M-V": 0.8}, "agreement": "The slab's 4 methods with dispersion agree on the sign, and span 0.03 eV, or 4% of r²SCAN+rVV10's value. RPBE, without dispersion, has the same sign as r²SCAN+rVV10.", "zero_point_term_to_add_eV": {"r²SCAN+rVV10": 0.0}}, {"quantity": "reaction energy before anything leaves", "definition": "The energy of the path's end less that of the reactants apart.", "eV": {"r²SCAN+rVV10": -0.26, "HSE06-D3(BJ)": -0.3, "rev-vdW-DF2": 0.03, "RPBE": 1.03, "ωB97M-V": -0.18}, "agreement": "The slab's 4 methods with dispersion lie on both sides of zero, and span 0.33 eV, or 127% of r²SCAN+rVV10's value. RPBE, without dispersion, has the opposite sign to r²SCAN+rVV10.", "zero_point_term_to_add_eV": {"r²SCAN+rVV10": 0.06}}, {"quantity": "desorption energy of what leaves", "definition": "The energy of the products apart less that of the path's end. It includes the surface's relaxation afterwards, and no barrier to it was searched for.", "eV": {"r²SCAN+rVV10": 1.09, "HSE06-D3(BJ)": 1.1, "rev-vdW-DF2": 0.77, "RPBE": -0.07, "ωB97M-V": 0.98}, "agreement": "The slab's 4 methods with dispersion agree on the sign, and span 0.33 eV, or 30% of r²SCAN+rVV10's value. RPBE, without dispersion, has the opposite sign to r²SCAN+rVV10.", "zero_point_term_to_add_eV": {"r²SCAN+rVV10": -0.06}}], "rate_constants": {"about": "log₁₀ of rates in s⁻¹ over one saddle at one site, by harmonic transition-state theory. Each takes its method's energies, and r²SCAN+rVV10's quantum vibrations of the atoms that the zero-point terms cover, with those under 50 cm⁻¹ raised to that. The spread is that of the methods with dispersion. It isn't the whole error, since tunnelling, other paths, anharmonic motion and the other atoms' entropy are left out. None is given where a barrier is too low for the theory, or from a molecule that the method binds by under 3kT. They haven't been checked against measurements, and aren't rates of growth or etching.", "tables": [{"of": "From the gas over the saddle. It's for a free site and an ideal gas at 1 Torr, and holds while adsorbed molecules mostly desorb again. None is given where they would mostly fill the site. The products lie above this saddle, so the whole step can be far slower.", "rates": [{"celsius": 150, "log10_per_second": {"r²SCAN+rVV10": null, "HSE06-D3(BJ)": null, "rev-vdW-DF2": -6.6, "RPBE": -19.3, "ωB97M-V": null}}, {"celsius": 250, "log10_per_second": {"r²SCAN+rVV10": -3.1, "HSE06-D3(BJ)": null, "rev-vdW-DF2": -5.5, "RPBE": -15.8, "ωB97M-V": -3.5}}, {"celsius": 350, "log10_per_second": {"r²SCAN+rVV10": -2.8, "HSE06-D3(BJ)": -2.6, "rev-vdW-DF2": -4.8, "RPBE": -13.4, "ωB97M-V": -3.1}, "spread_in_decades": 2.2}]}, {"of": "From the adsorbed complex over the saddle. The molecule can desorb instead, so this doesn't rank gases by how readily they react. The products lie above this saddle, so the whole step can be far slower.", "rates": [{"celsius": 150, "log10_per_second": {"r²SCAN+rVV10": -6.8, "HSE06-D3(BJ)": -7.0, "rev-vdW-DF2": -5.9, "RPBE": null, "ωB97M-V": -7.1}, "spread_in_decades": 1.2}, {"celsius": 250, "log10_per_second": {"r²SCAN+rVV10": -3.0, "HSE06-D3(BJ)": -3.2, "rev-vdW-DF2": -2.3, "RPBE": null, "ωB97M-V": -3.3}, "spread_in_decades": 1.0}, {"celsius": 350, "log10_per_second": {"r²SCAN+rVV10": -0.5, "HSE06-D3(BJ)": -0.6, "rev-vdW-DF2": 0.2, "RPBE": null, "ωB97M-V": -0.7}, "spread_in_decades": 0.9}]}, {"of": "Backwards from the path's end over the saddle. The molecule can desorb instead, so this doesn't rank gases by how readily they react.", "rates": [{"celsius": 150, "log10_per_second": {"r²SCAN+rVV10": 7.8, "HSE06-D3(BJ)": 7.5, "rev-vdW-DF2": 8.2, "RPBE": null, "ωB97M-V": 8.3}, "spread_in_decades": 0.8}, {"celsius": 250, "log10_per_second": {"r²SCAN+rVV10": 8.7, "HSE06-D3(BJ)": 8.4, "rev-vdW-DF2": 9.0, "RPBE": null, "ωB97M-V": 9.1}, "spread_in_decades": 0.7}, {"celsius": 350, "log10_per_second": {"r²SCAN+rVV10": 9.3, "HSE06-D3(BJ)": 9.1, "rev-vdW-DF2": 9.6, "RPBE": null, "ωB97M-V": 9.6}, "spread_in_decades": 0.5}]}]}, "notes": ["Once the gas had left, the ligand moved to another atom, from La27 to La22 and La5.", "The potential also found a route to the products apart with no saddle, whose top it puts at +0.6 eV, so the gas may be able to leave without crossing this one.", "The bond Al112–F97 is already made at the path's start, so the reagent is chemically bound there, and any barrier to that bond's forming is unknown."], "states": {"about": "All of these are r²SCAN+rVV10's, unless a key names another method. An atom's number is its place in the cell, and a bonded neighbour is any atom within about 1.3 times the sum of the covalent radii, which at a saddle can be a mere contact. Energies count from the surface before the step, with any arriving gas far away. An imaginary wavenumber is from DFT's curvature along a direction that the optimiser's model gave, so its size is a lower limit. Stiff vibrations are the harmonic ones above 1300 cm⁻¹, of the atoms around the reacting bonds alone. A slab's gap and edges are those of the whole thin slab at its k-points, surface states and underside included, so they aren't the material's own. Where a molecule has no bound empty level, its LUMO is a state of its box. The dipole is the whole cell's, and is positive where its positive end is on top.", "in_order": [{"state": "the surface before the step", "is": "a minimum", "lengths_Å": {"F97–La5": 2.42, "F97–La22": 2.37}, "bonded_neighbours_Å": {"La5": "9 F at 2.37 to 2.94", "La22": "9 F at 2.37 to 2.95", "La27": "8 F at 2.38 to 2.87, C108 2.73", "F97": "La22 2.37, La5 2.42"}, "bader_charges_e": {"La5": 2.39, "La22": 2.39, "La27": 2.34, "F97": -0.79}, "gap_eV": {"r²SCAN+rVV10": 4.0, "HSE06-D3(BJ)": 5.56}, "band_edges_from_the_vacuum_eV": {"r²SCAN+rVV10": {"highest_filled": -6.03, "lowest_empty": -2.03}, "HSE06-D3(BJ)": {"highest_filled": -6.58, "lowest_empty": -1.02}}, "dipole_e_Å": 0.02}, {"state": "the arriving gas", "is": "a molecule of AlC₃H₉", "lengths_Å": {"Al112–C121": 1.95}, "bonded_neighbours_Å": {"Al112": "C113 1.95, C117 1.95, C121 1.95", "C121": "H124 1.09, H122 1.09, H123 1.10, Al112 1.95"}, "bader_charges_e": {"Al112": 2.35, "C121": -0.75}, "homo_lumo_gap_eV": {"r²SCAN+rVV10": 5.76, "HSE06-D3(BJ)": 6.42}}, {"state": "the adsorbed complex", "is": "a minimum off the path, the lowest that was found with the gas whole, which may lie at another site", "energy_eV": -1.54, "lengths_Å": {"Al112–C121": 1.96, "Al112–F98": 1.84, "C113–La14": 3.05}, "bonded_neighbours_Å": {"La14": "9 F at 2.41 to 2.93, C113 3.05", "F98": "Al112 1.84, La27 2.51, La14 2.59", "Al112": "F98 1.84, C121 1.96, C117 1.98, C113 1.99", "C113": "H114 1.10, H115 1.10, H116 1.10, Al112 1.99, La14 3.05", "C121": "H123 1.09, H124 1.10, H122 1.10, Al112 1.96"}, "bader_charges_e": {"La14": 2.39, "F98": -0.89, "Al112": 2.43, "C113": -0.77, "C121": -0.71, "sum over the atoms from the gas": 0.09}, "gap_eV": {"r²SCAN+rVV10": 3.87, "HSE06-D3(BJ)": 5.55}, "dipole_e_Å": -0.26, "other_bonds_since_the_reactants": "La14–C113, La15–C117 and F98–Al112 formed"}, {"state": "the path's start", "is": "a minimum", "energy_eV": -1.44, "lengths_Å": {"C121–La27": 3.39, "Al112–F97": 1.85, "Al112–C121": 1.97, "F97–La5": 2.54, "F97–La22": 2.5}, "other_bonds_since_the_reactants": "La5–C113 formed"}, {"state": "the saddle", "is": "a saddle", "energy_eV": 0.13, "lengths_Å": {"C121–La27": 2.65, "Al112–F97": 1.77, "Al112–C121": 2.77, "F97–La5": 2.57, "F97–La22": 2.53}, "angles_deg": {"Al112–C121–La27": 116, "C121–Al112–F97": 68, "La5–F97–Al112": 100, "La22–F97–Al112": 139}, "imaginary_wavenumber_per_cm": 188, "bonded_neighbours_Å": {"La5": "9 F at 2.35 to 2.69", "La22": "9 F at 2.36 to 2.78", "La27": "8 F at 2.43 to 3.04, C121 2.65, C108 2.85", "F97": "Al112 1.77, La22 2.53, La5 2.57", "Al112": "F97 1.77, F91 2.37, C117 1.93, C113 1.95", "C121": "H123 1.09, H122 1.10, H124 1.10, La27 2.65"}, "bader_charges_e": {"La5": 2.38, "La22": 2.4, "La27": 2.27, "F97": -0.89, "Al112": 2.42, "C121": -0.44}, "gap_eV": {"r²SCAN+rVV10": 2.82, "HSE06-D3(BJ)": 4.46}, "dipole_e_Å": -0.11, "other_bonds_since_the_reactants": "F91–Al112 formed"}, {"state": "the path's end", "is": "a minimum", "energy_eV": -0.26, "lengths_Å": {"C121–La27": 2.53, "Al112–F97": 1.79, "Al112–C121": 3.77, "F97–La5": 2.63, "F97–La22": 2.58}, "bonded_neighbours_Å": {"La5": "9 F at 2.36 to 2.78", "La22": "9 F at 2.38 to 2.72", "La27": "8 F at 2.44 to 3.05, C121 2.53, C108 2.91", "F97": "Al112 1.79, La22 2.58, La5 2.63", "Al112": "F97 1.79, F91 1.81, C117 1.93, C113 1.96", "C121": "H124 1.10, H123 1.10, H122 1.10, La27 2.53"}, "bader_charges_e": {"La5": 2.38, "La22": 2.4, "La27": 2.23, "F97": -0.88, "Al112": 2.47, "C121": -0.45}, "gap_eV": {"r²SCAN+rVV10": 2.1, "HSE06-D3(BJ)": 3.91}, "dipole_e_Å": -0.31, "other_bonds_since_the_reactants": "F91–Al112 formed"}, {"state": "the surface after the step", "is": "a minimum", "lengths_Å": {"C121–La27": 3.77}, "stiff_vibrations_per_cm": [1440, 1457, 2910, 2976, 2995], "bonded_neighbours_Å": {"La5": "8 F at 2.38 to 2.87, C121 2.81", "La22": "8 F at 2.37 to 2.80, C121 2.68", "La27": "8 F at 2.37 to 2.81, C108 2.68", "C121": "H124 1.10, H122 1.10, H123 1.11, La22 2.68, La5 2.81"}, "bader_charges_e": {"La5": 2.34, "La22": 2.33, "La27": 2.33, "C121": -0.52}, "gap_eV": {"r²SCAN+rVV10": 4.01, "HSE06-D3(BJ)": 5.51}, "band_edges_from_the_vacuum_eV": {"r²SCAN+rVV10": {"highest_filled": -5.98, "lowest_empty": -1.97}, "HSE06-D3(BJ)": {"highest_filled": -6.53, "lowest_empty": -1.02}}, "dipole_e_Å": 0.07, "other_bonds_since_the_reactants": "La5–C121 and La22–C121 formed"}, {"state": "the leaving gas", "is": "a molecule of AlC₂H₆F", "lengths_Å": {"Al112–F97": 1.66}, "bonded_neighbours_Å": {"F97": "Al112 1.66", "Al112": "F97 1.66, C113 1.94, C117 1.94"}, "bader_charges_e": {"F97": -0.89, "Al112": 2.41}, "homo_lumo_gap_eV": {"r²SCAN+rVV10": 6.15, "HSE06-D3(BJ)": 6.7}}]}, "structures": {"about": "Positions in Å of the reacting groups and the atoms that hold them, with the vacuum along +z. The minima and saddles are r²SCAN+rVV10's. The slab is periodic in its plane, so two bonded atoms may be printed a cell apart.", "the path's start": "La5 2.08 6.07 14.50; La22 6.15 6.05 14.43; La27 4.15 2.27 14.54; F91 2.55 8.17 15.63; F97 4.16 5.46 15.82; Al112 3.63 5.26 17.59; C113 1.71 5.80 17.50; H114 1.49 6.85 17.32; H115 0.98 5.18 16.96; H116 1.42 5.63 18.55; C117 4.84 6.45 18.58; H118 4.68 6.39 19.66; H119 5.89 6.21 18.41; H120 4.71 7.50 18.30; C121 3.90 3.32 17.75; H122 4.91 3.04 17.41; H123 3.87 2.96 18.79; H124 3.16 2.70 17.23", "the saddle": "La5 2.07 6.04 14.35; La22 6.19 6.06 14.37; La27 4.11 2.35 14.77; F91 2.87 7.82 15.91; F97 4.15 5.64 15.79; Al112 3.51 6.08 17.38; C113 1.58 5.88 17.62; H114 1.09 6.85 17.71; H115 0.99 5.28 16.92; H116 1.46 5.36 18.58; C117 4.81 6.87 18.57; H118 4.67 6.53 19.60; H119 5.84 6.63 18.29; H120 4.73 7.96 18.58; C121 4.01 3.36 17.21; H122 4.88 4.02 17.36; H123 3.93 2.72 18.10; H124 3.06 3.92 17.15", "the path's end": "La5 2.06 5.98 14.37; La22 6.15 6.06 14.43; La27 4.14 2.31 14.77; F91 2.85 8.07 16.02; F97 4.12 5.85 16.01; Al112 3.36 6.87 17.27; C113 1.63 6.03 17.66; H114 0.90 6.81 17.92; H115 1.12 5.36 16.97; H116 1.77 5.42 18.56; C117 4.58 7.58 18.60; H118 4.29 7.31 19.62; H119 5.60 7.23 18.44; H120 4.63 8.68 18.56; C121 4.01 3.16 17.14; H122 4.87 3.74 17.50; H123 3.91 2.31 17.83; H124 3.12 3.78 17.29"}, "run_times": ["search for low forms with the learned potential PET-MAD and D3(BJ), 2 runs (111 to 114 atoms): 1,152 to 1,431 s each on 16 vCPUs (AMD EPYC).", "r²SCAN+rVV10 relaxation, with the learned potential PET-MAD choosing the steps, 13 runs (108 to 124 atoms): 36 to 350 s each on 16 vCPUs (AMD EPYC, Intel Xeon).", "r²SCAN+rVV10 single point, with a search for lower electronic states, 16 runs (108 to 124 atoms): 63 to 193 s each on 16 vCPUs (AMD EPYC, Intel Xeon, Intel Xeon 6975P-C).", "search for a molecule's low forms with the learned potential OrbMol-v2, 2 runs (10 to 13 atoms): 18 s each on 8 vCPUs (AMD EPYC).", "search for the step's paths with the learned potential PET-MAD and D3(BJ) (124 atoms): 4,097 s on 16 vCPUs (AMD EPYC).", "r²SCAN+rVV10 relaxation of a molecule in the DFT code, with the learned potential PET-MAD choosing the steps, 3 runs (10 to 13 atoms): 21 to 46 s each on 8 vCPUs (AMD EPYC, Intel Xeon).", "r²SCAN+rVV10 single point of a molecule in the DFT code, with a search for lower electronic states, 5 runs (10 to 13 atoms): 26 to 63 s each on 8 vCPUs (AMD EPYC, Intel Xeon).", "r²SCAN+rVV10 search for saddles and their ends in the DFT code, with the learned potential PET-MAD choosing the steps (124 atoms): 2,273 s on 16 vCPUs (Intel Xeon).", "rev-vdW-DF2 single point of a molecule in the DFT code, with a search for lower electronic states, 4 runs (10 to 13 atoms): 19 to 68 s each on 8 vCPUs (AMD EPYC, Intel Xeon).", "RPBE single point of a molecule in the DFT code, with a search for lower electronic states, 4 runs (10 to 13 atoms): 11 to 38 s each on 8 vCPUs (AMD EPYC, Intel Xeon).", "HSE06-D3(BJ) single point of a molecule in the DFT code, with a search for lower electronic states, 4 runs (10 to 13 atoms): 29 to 46 s each on 8 vCPUs (AMD EPYC, AMD EPYC 9755).", "ωB97M-V single point of a molecule in the DFT code, with a search for lower electronic states, 2 runs (10 to 13 atoms): 60 to 118 s each on 8 vCPUs (AMD EPYC).", "rev-vdW-DF2 single point, with a search for lower electronic states, 4 runs (108 to 114 atoms): 46 to 128 s each on 16 vCPUs (AMD EPYC, Intel Xeon).", "RPBE single point, with a search for lower electronic states, 4 runs (108 to 114 atoms): 44 to 148 s each on 16 vCPUs (AMD EPYC, Intel Xeon).", "HSE06-D3(BJ) single point, with a search for lower electronic states, 2 runs (108 to 111 atoms): 15 to 23 s each on one H100.", "ωB97M-V single point, with a search for lower electronic states (111 atoms): 33 s on one H100.", "rev-vdW-DF2 single points on 4 structures in the DFT code, with a search for lower electronic states (124 atoms): 459 s on 16 vCPUs (AMD EPYC 9755).", "RPBE single points on 4 structures in the DFT code, with a search for lower electronic states (124 atoms): 341 s on 16 vCPUs (AMD EPYC 9755).", "HSE06-D3(BJ) single points on 4 structures in the DFT code, with a search for lower electronic states (124 atoms): 71 s on one H100.", "ωB97M-V single points on 4 structures in the DFT code, with a search for lower electronic states (124 atoms): 161 s on one H100.", "r²SCAN+rVV10 force constants by finite differences in the DFT code, 5 runs (111 to 124 atoms): 322 to 2,147 s each on 16 vCPUs (AMD EPYC, Intel Xeon, Intel Xeon 6975P-C).", "r²SCAN+rVV10 force constants by finite differences in the DFT code, 2 runs (10 to 13 atoms): 215 to 507 s each on 8 vCPUs (AMD EPYC).", "search for bound states with the learned potential PET-MAD and D3(BJ) (124 atoms): 316 s on 16 vCPUs (AMD EPYC).", "ωB97M-V single point, with a search for lower electronic states, 3 runs (108 to 114 atoms): 36 to 40 s each on one H200.", "HSE06-D3(BJ) single point, with a search for lower electronic states, 2 runs (111 to 114 atoms): 16 to 27 s each on one H200.", "r²SCAN+rVV10 relaxation of a molecule in the DFT code, with the learned potential OrbMol-v2 choosing the steps, 2 runs (10 to 13 atoms): 20 to 28 s each on 16 vCPUs (AMD EPYC).", "a run of the DFT code that needed more memory, 2 runs (10 to 13 atoms): 31 to 49 s each on 8 vCPUs (AMD EPYC).", "ωB97M-V single point of a molecule in the DFT code, with a search for lower electronic states, 2 runs (10 to 13 atoms): 19 s each on one H200."]}